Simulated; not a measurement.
{"formula": "Ho5In3", "space_group": "I4/mcm", "property": "Bader charges", "method": {"name": "r²SCAN, with Bader's analysis of the density", "program": "our DFT code", "known_error": "In our tests on ten compounds of lanthanides with 4f in the core, our DFT code's charge on the lanthanide was 0.03 to 0.08 e higher than VASP's, and no other element's differed by more."}, "notes": ["Sites are numbered by element in the order of the structure's list, and are given only where an element's atoms differ by 0.05 e or more.", "A Bader charge is not an oxidation state: in a salt it's usually smaller, and in an alloy it also counts how the atoms share the space.", "Our own script averages the atoms' charges, and gives any maximum of the density on a bond between two like atoms of a non-metal or metalloid to those atoms.", "Electrons between the atoms, as in an electride, count as an atom's unless the density has a maximum there.", "The remaining notes are on the crystal's structure and ground state.", "Ho is calculated as trivalent, with its 4f electrons held in the core, so their moment and levels are left out. Its PAW file is pslibrary's, regenerated with an added f projector that was set by agreement with VASP."], "structure": {"cell": {"a": 12.127, "c": 5.977}, "sites": [["Ho", "4b", 0, 0.5, 0.25], ["Ho", "16k", 0.0828, 0.2187, 0], ["In", "4a", 0, 0, 0.25], ["In", "8h", 0.1612, 0.6612, 0]], "relaxed_in": "r²SCAN", "starting_structure": "a calculated one from the Materials Project"}, "values": {"mean_charges_e": {"Ho": 1.18, "In": -1.97}, "charges_of_unlike_sites_e": {"Ho1": 0.74, "Ho2": 1.29, "In1": -1.74, "In2": -2.09}, "mean_basin_volumes_Å3": {"Ho": 21.2, "In": 37.9}}, "ground_state": {"method": "r²SCAN", "program": "our DFT code", "energy_above_hull_meV_per_atom": 0, "magnetic_order_without_4f_moments": "none"}, "run_times": {"this_property": ["Our DFT code, r²SCAN single point with Bader charges (16 atoms, 192 k-points): 48 s on 4 vCPUs (AMD EPYC)."]}}